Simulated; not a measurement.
{"formula": "WMoS4", "space_group": "P-6m2", "property": "point defect", "of": {"defect": "interstitial H"}, "method": {"name": "HSE06 supercell at one k-point, with the atoms held where r²SCAN+rVV10 left them after a search in PBEsol, and corrected for its size", "program": "VASP 6.6.1, with our DFT code for the band gap and the permittivities, and pydefect 0.10.1 for the correction", "known_error": "This sort of defect wasn't checked systematically, but donors' levels deeper than 0.1 eV were 0.3 eV from measured ones on average, and anion vacancies' 0.5 eV."}, "notes": ["Charges from +1 to −1 were calculated, in a supercell of 54 atoms whose images lie 9.5 Å apart. There, at one mean-value k-point, away from Γ, VASP relaxed twelve defect structures with PBEsol, and then, with r²SCAN+rVV10, the best at each charge that the defect held. A relaxation stops, often at its first step in the second functional, once it is predicted to gain under 4 meV more in the first or 8 meV in the second, and that gain is counted. One that runs out of steps may have up to 50 meV left. The size correction (after Kumagai and Oba) uses a static permittivity of 5.6 to 14.1 by axis.", "Only its likeliest places were calculated, so a lower one may have been missed. Only the nearest neighbours are listed, so longer bonds may be left out."], "caution": "The crystal's structure or ground state is in some doubt; see the notes after the results.", "values": {"host_band_gap_eV": 1.37, "stable_charges": [1, 0, -1], "transition_levels": [{"charges": "+1/0", "above_valence_band_eV": 0.99, "below_conduction_band_eV": 0.38}, {"charges": "0/-1", "above_valence_band_eV": 1.23, "below_conduction_band_eV": 0.14}]}, "structure": {"cell": {"a": 3.171, "c": 12.464}, "sites": [["W", "1a", 0, 0, 0], ["Mo", "1d", "1/3", "2/3", 0.5], ["S", "2g", 0, 0, 0.3751], ["S", "2h", "1/3", "2/3", 0.1253]], "relaxed_in": "r²SCAN+rVV10", "starting_structure": "a calculated one from the Alexandria database"}, "ground_state": {"method": "r²SCAN+rVV10", "program": "our DFT code", "energy_above_hull_meV_per_atom": 0, "magnetic_order": "none"}, "notes_on_the_results": {"notes": ["VASP then ran HSE06 on three of the defect's structures and on the perfect cell, with the atoms held. Those are the states that were stable in r²SCAN or might become so, and the hybrid hasn't tested any other charge. The valence-band top is the perfect cell's highest level, moved by r²SCAN's step from its k-point to the true top, and the gap of 1.4 eV is HSE06's by our DFT code. These values leave out spin–orbit coupling, which narrows the ground state's gap by 0.02 eV.", "As the Fermi level rises through the gap, the defect's charge goes from +1 to 0, then −1. (+1/0) lies 0.99 eV above the valence-band top and 0.38 eV below the conduction-band bottom. (0/−1) lies 1.23 eV above the valence-band top and 0.14 eV below the conduction-band bottom.", "Counting from the valence-band top, the study from r²SCAN+rVV10's energies, in the same gap, has (+1/0) at 0.90 eV.", "At a charge of +1, it has 1 S at 1.38 Å. At a charge of 0, with one unpaired electron and 72% of the atoms' spin on one Mo, it has 1 S at 1.39 Å. At a charge of −1, it has 1 S at 1.43 Å.", "The remaining notes are on the crystal's structure and ground state.", "The crystal's relaxation began in space group P3m1 with 6 atoms in the primitive cell, and ended within 0.03 Å of the higher symmetry of space group P-6m2.", "At its size, the gap in r²SCAN+rVV10 is typically 20 to 40% too narrow, by our tests, and can be under half the real one."]}, "run_times": {"this_property": ["Our DFT code, r²SCAN single point, 2 runs (6 atoms): 5 s (98 k-points) and 8 s (432 k-points) on 4 vCPUs (AMD EPYC).", "Our DFT code, r²SCAN single point with band energies, 3 runs (6 atoms, 225 k-points): from 5 s (bands at 17 k-points) to 13 s (bands at 179 k-points) on 4 vCPUs (AMD EPYC), summing to 24 s.", "Our DFT code, HSE06 single point with band energies (6 atoms, 225 k-points, bands at 1 k-point): 37 s on 16 vCPUs (AMD EPYC).", "Our DFT code, HSE06 single point (6 atoms, 225 k-points): 27 s on 16 vCPUs (AMD EPYC).", "Our DFT code, r²SCAN DFPT Γ-point phonons, permittivity and Born charges with their ground state (6 atoms, 225 k-points, 4,704-point non-uniform k-mesh for the field's response in a reduced basis): 7.6 min on 16 vCPUs (AMD EPYC).", "pydefect, finite-size charge corrections, 14 runs: 2 to 3 s each on 4 vCPUs (AMD EPYC), summing to 35 s.", "Its runs, timed or not, include those on the perfect crystal, and the semilocal search for the defect's structures."]}}